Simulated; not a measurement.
{"formula": "Zn2Si2SbAs3", "space_group": "C2", "property": "surface energy and band edges", "of": {"face": "(1 0 0)", "terminations": ["ZnSi, with 2 As at 1.34 Å beneath it as cut", "SbAs, with ZnSi at 1.45 Å beneath it as cut"]}, "method": {"name": "r²SCAN on a slab", "program": "dft"}, "notes": ["The cut breaks 3.1 Si–As (2.37 Å), 3.1 Si–Sb (2.55 Å), 3.1 Zn–As (2.44 Å) and 3.1 Zn–Sb (2.60 Å) bonds per nm², for the two new faces together.", "The slab's two sides differ, so its energy and stress are their means, and any pair of numbers is in the order of the terminations.", "The slab is bare and stoichiometric. A learned potential (PET-OMat) chose its cut.", "The values leave out spin–orbit coupling."], "caution": "Some of these results are doubtful; see the notes after them.", "values": {"mean_surface_energy_J_per_m2": null, "ionisation_energy_eV": null, "electron_affinity_eV": null}, "structure": {"cell": {"a": 12.498, "b": 5.71, "c": 5.738, "beta": 116.67}, "sites": [["Zn", "4c", 0.1306, 0, 0.8673], ["Si", "4c", 0.1291, 0.5255, 0.3906], ["Sb", "2a", 0, 0.2702, 0], ["As", "2b", 0, 0.755, 0.5], ["As", "4c", 0.2499, 0.2658, 0.7359]], "relaxed_in": "r²SCAN", "starting_structure": "a calculated one, made by putting other elements into a structure from the Materials Project or the Crystallography Open Database and relaxing it with the learned potential PET-OMat", "slab": {"atoms": 32, "thickness_A": 22.3, "surface_cell": {"a": 5.71, "b": 5.74, "gamma": 90.0}}}, "ground_state": {"method": "r²SCAN", "program": "dft", "energy_above_hull_meV_per_atom": 32, "magnetic_order": "none"}, "notes_on_the_results": {"notes": ["As cut, the slab has an electric field inside, from a polar cut or from charge that passes between its sides, and it wasn't relaxed. Another termination of this face needn't have one. Such a field tilts a slab's levels, and makes its energy depend on its thickness. So its figures are unreliable, and none is given as a value.", "The remaining notes are on the crystal's structure and ground state.", "Without spin–orbit coupling, a narrow gap in r²SCAN of a compound of Sb, Te, Hg or Tl can be too wide as well as too narrow."], "on_the_method": {"known_error": "None applies, since it gives no value."}}, "run_times": {"this_property": ["The learned potential PET-OMat, first guess at the structure, which DFT may not use (8 atoms): 9 s on 4 vCPUs (AMD EPYC).", "The learned potential PET-OMat, screening and relaxations of candidate slabs, 3 runs (at most 128 atoms): from 49 s (1 face) to 2.7 min (15 faces) on 16 vCPUs (AMD EPYC), summing to 4.5 min.", "r²SCAN single point, 17 runs: from 15 s (40 atoms, 9 k-points, cell with vacuum) to 2.1 min (32 atoms, 100 k-points, cell with vacuum) on 16 vCPUs (AMD EPYC), summing to 14 min.", "r²SCAN single point, 6 runs: from 10 s (8 atoms, 54 k-points) to 44 s (48 atoms, 3 k-points, cell with vacuum) on 4 vCPUs (AMD EPYC), summing to 2.4 min.", "r²SCAN relaxation in a fixed cell, 2 runs (cell with vacuum): 3.6 min (24 atoms, 9 k-points, 5 steps) and 6.0 min (48 atoms, 6 k-points, 6 steps) on 4 vCPUs.", "r²SCAN single point, 4 runs: from 21 s (8 atoms, 225 k-points) to 95 s (48 atoms, 8 k-points, cell with vacuum) on 4 vCPUs, summing to 3.7 min.", "r²SCAN relaxation in a fixed cell, 6 runs (cell with vacuum): from 24 s (24 atoms, 9 k-points, 6 steps) to 85 s (64 atoms, 8 k-points, 8 steps) on 16 vCPUs (AMD EPYC), summing to 5.3 min.", "r²SCAN single point with band energies, 4 runs (cell with vacuum): from 79 s (40 atoms, 25 k-points, bands at 20 k-points) to 2.9 min (64 atoms, 15 k-points, bands at 22 k-points) on 16 vCPUs (AMD EPYC), summing to 7.3 min.", "r²SCAN single point with band energies, 2 runs (8 atoms, bands at 1 k-point): 8 s (48 k-points) and 12 s (75 k-points) on 4 vCPUs (AMD EPYC).", "HSE06 single point with band energies (8 atoms, 75 k-points, bands at 2 k-points): 70 s on 16 vCPUs (AMD EPYC).", "HSE06 single point, 4 runs (cell with vacuum): from 62 s (24 atoms, 9 k-points) to 2.7 min (48 atoms, 6 k-points) on 16 vCPUs (AMD EPYC), summing to 6.3 min.", "Together these used 11 vCPU-hours.", "These runs were for 5 cuts of its faces together."]}}